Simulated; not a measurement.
{"formula": "Ba2ZrTiO6", "space_group": "Fm-3m", "property": "Seebeck coefficient against doping and temperature", "of": {"carriers": "electrons"}, "method": {"name": "Boltzmann equation at a constant relaxation time, on r²SCAN's bands with spin–orbit coupling", "program": "The DFT code and BoltzTraP2 26.3.1"}, "notes": ["BoltzTraP2 interpolated the bands from 85 k-points that symmetry leaves distinct, and misses further points near the edges by about 1 meV.", "Each mass is that of one parabolic band with as many electrons and the same conductivity or Seebeck coefficient.", "While one sign of carrier conducts, the coefficient depends on how the relaxation time changes with energy, and not on its length. The second set of values has scattering in proportion to the density of states, which in doped crystals missed measurements by more, nearly always falling short, and sometimes had the wrong sign.", "Doping only moves the Fermi level in the static crystal's bands, which is crude at 10²¹ per cm³. Phonon drag and polarons are left out, and whether the crystal can be so doped or so heated isn't calculated.", "The remaining notes are on the crystal's structure and ground state.", "The gap in r²SCAN is typically 20 to 30% too narrow, by our tests."], "caution": "Some of these results are doubtful; see the notes after them.", "structure": {"cell": {"a": 8.191}, "sites": [["Ba", "8c", 0.25, 0.25, 0.25], ["Zr", "4a", 0, 0, 0], ["Ti", "4b", 0.5, 0.5, 0.5], ["O", "24e", 0.2573, 0, 0]], "relaxed_in": "r²SCAN", "starting_structure": "a calculated one from the Open Quantum Materials Database"}, "values": {"net_doping_per_cm3": [1e+18, 1e+19, 1e+20, 1e+21], "seebeck_coefficient_microvolt_per_K": {"300 K": [-621, -424, -236, -88], "600 K": [-720, -522, -326, -144], "900 K": [-767, -569, -371, -180]}, "seebeck_coefficient_with_scattering_by_density_of_states_microvolt_per_K": {"300 K": [-536, -340, -166, -59], "600 K": [-656, -458, -266, -112], "900 K": [-719, -521, -326, -149]}, "conductivity_over_relaxation_time_1e18_per_ohm_m_s": {"300 K": [0.035, 0.35, 3.5, 34], "600 K": [0.034, 0.34, 3.4, 33], "900 K": [0.032, 0.32, 3.2, 31]}, "fermi_level_above_the_conduction_band_bottom_eV": {"300 K": [-0.11, -0.05, 0.02, 0.13], "600 K": [-0.29, -0.17, -0.05, 0.11], "900 K": [-0.49, -0.31, -0.13, 0.08]}, "conductivity_mass_in_electron_masses": {"300 K": [0.8, 0.8, 0.8, 0.83], "600 K": [0.83, 0.83, 0.83, 0.87], "900 K": [0.87, 0.87, 0.88, 0.91]}, "seebeck_mass_in_electron_masses": {"300 K": [2.7, 2.7, 2.8, 3.1], "600 K": [2.9, 2.9, 2.9, 2.9], "900 K": [2.8, 2.8, 2.8, 2.7]}, "highest_power_factor_over_relaxation_time_1e10_W_per_m_K2_s": {"300 K": 28, "600 K": 68, "900 K": 100}, "doping_at_that_power_factor_per_cm3": {"300 K": 6e+20, "600 K": 9e+20, "900 K": 1e+21}, "seebeck_coefficient_at_that_power_factor_microvolt_per_K": {"300 K": -115, "600 K": -152, "900 K": -180}, "gap_of_these_bands_eV": 2.79}, "ground_state": {"method": "r²SCAN", "program": "dft", "energy_above_hull_meV_per_atom": 1, "magnetic_order": "none"}, "notes_on_the_results": {"notes": ["The bands have a gap of 2.79 eV, against a gap of 2.81 eV without spin–orbit coupling.", "Within 0.3 eV of their bottom, the conduction bands have minima at Γ (one valley, shared by 2 bands) and at Γ (one valley, 0.04 eV higher).", "The highest power factor is sought among the dopings of 10¹⁷ to 10²¹ per cm³ that give the coefficient the carriers' own sign, and leave the Fermi level within 0.5 eV of the gap. At 900 K it is still rising at one of those limits."], "on_the_method": {"known_error": "In our only tests with gaps over 1 eV in r²SCAN, on three oxides and TiCoSb, whose gaps reach 2.2 eV, it fell short of all 14 measured coefficients, typically by a third."}}, "run_times": {"this_property": ["r²SCAN+SOC single point with band energies (10 atoms, 4×4×4 k-mesh, bands at 20 k-points): 13 s on 4 vCPUs (AMD EPYC).", "r²SCAN+SOC single point with band energies, 2 runs (10 atoms, 4×4×4 k-mesh): 6 s (bands at 26 k-points) and 7 s (bands at 59 k-points) on 16 vCPUs (AMD EPYC).", "BoltzTraP2, band interpolation and Boltzmann transport (10 atoms, 12 bands, 85 irreducible k-points): 5 s on 4 vCPUs (AMD EPYC).", "BoltzTraP2, band interpolation and search for valleys (10 atoms, 12 bands, 85 irreducible k-points): 3 s on 4 vCPUs (AMD EPYC).", "Together these used 4.9 vCPU-minutes."]}}